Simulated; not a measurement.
{"formula": "ZrPt6In", "space_group": "P4/mmm", "property": "electric field gradients and quadrupole couplings", "method": {"name": "r²SCAN", "program": "dft", "known_error": "These runs use's own PAW data, which differ from the ground state's."}, "notes": ["The gradients are for atoms at rest. Vzz is the tensor's principal value of largest size. A coupling is the size of eQVzz/h, for the isotope's tabulated quadrupole moment Q (Stone, IAEA, INDC(NDS)-0833, 2021). A site's number counts its element's sites in the structure's order.", "Spin–orbit coupling is left out, which can move the gradients at and beside Pt and In. In our tests it moved some heavy elements' by next to nothing, and Bi's in Bi₂Se₃ by over half."], "caution": "Some of these results are doubtful; see the notes after them.", "structure": {"cell": {"a": 4.022, "c": 8.019}, "sites": [["Zr", "1a", 0, 0, 0], ["Pt", "1c", 0.5, 0.5, 0], ["Pt", "1d", 0.5, 0.5, 0.5], ["Pt", "4i", 0, 0.5, 0.2459], ["In", "1b", 0, 0, 0.5]], "relaxed_in": "r²SCAN", "starting_structure": "a calculated one from the Alexandria database"}, "values": {"sites": {"Zr": {"Vzz_1e21_V_per_m2": -0.3, "asymmetry": 0.0, "isotope": "91Zr", "quadrupole_coupling_size_MHz": 1.3, "highest_NQR_line_MHz": 0.389}, "Pt1": {"Vzz_1e21_V_per_m2": -10.1, "asymmetry": 0.0, "Vzz_axis": "along c"}, "Pt2": {"Vzz_1e21_V_per_m2": -8.61, "asymmetry": 0.0, "Vzz_axis": "along c"}, "Pt3": {"Vzz_1e21_V_per_m2": -10.7, "asymmetry": 0.05, "Vzz_axis": "at right angles to c"}, "In": {"Vzz_1e21_V_per_m2": 1.6, "asymmetry": 0.0, "isotope": "115In", "quadrupole_coupling_size_MHz": 29.9, "highest_NQR_line_MHz": 4.98}}}, "ground_state": {"method": "r²SCAN", "program": "dft", "energy_above_hull_meV_per_atom": 0, "magnetic_order": "none"}, "notes_on_the_results": {"notes": ["By Löwdin's projections in the DFT code, Pt1's d orbitals hold 8.96 electrons, and dxy + dx²−y² − (dxz + dyz)/2 − dz² is 0.00, with z along the axis of Vzz; Pt2's d orbitals hold 9.06 electrons, and dxy + dx²−y² − (dxz + dyz)/2 − dz² is +0.05, with z along the axis of Vzz; Pt3's d orbitals hold 9.01 electrons, and dxy + dx²−y² − (dxz + dyz)/2 − dz² is +0.03, with z along the axis of Vzz. These counts move charge from anions to cations, so they compare only between sites with like neighbours, and to about 0.03 electron. A positive imbalance makes Vzz more positive, but uneven p orbitals, which aren't counted, often outweigh it.", "The gradient at Pt1, Pt2 and Pt3 is what is left of large parts that cancel.", "At Zr and In, a coarser mesh of k-points may change the gradient by up to a quarter, or by 0.04 × 10²¹ V/m² where it is small.", "We haven't compared a gradient at Pt1, Pt2 and Pt3 with measurement, so the known error doesn't cover it."]}, "run_times": {"this_property": ["r²SCAN single point with electric field gradients (8 atoms, 3,072 k-points): 48 s on 4 vCPUs (Intel Xeon).", "r²SCAN single point with electric field gradients on a coarser k-mesh as a check (8 atoms, 1,440 k-points): 65 s on 4 vCPUs (Intel Xeon).", "r²SCAN single point (8 atoms, 648 k-points): 27 s on 4 vCPUs (AMD EPYC).", "Together these used 9.3 vCPU-minutes."]}}